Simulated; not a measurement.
{"formula": "Ba3Mg2Au4", "space_group": "C2/m", "property": "optical response and colour of a metal", "method": {"name": "r²SCAN", "program": "dft", "known_error": "In our tests on 21 metals, its reflectance near 633 nm missed the measured one by 4 percentage points in the median, but by 19 to 28 in copper, TiN and AuAl₂, and in an earlier test by 38 in VN."}, "notes": ["The spectrum is that of independent particles, without local fields or spin–orbit coupling. The free electrons' damping isn't calculated, but taken as 0.1 eV. The transitions between bands are smeared by 0.1 eV, and their lifetimes, which would smooth peaks and dips, are left out.", "A reflectance is a flat surface's at normal incidence, and the colour is that of its mirror reflection in daylight. They and ε are means over polarisations. The film is free-standing and has that mean ε, and the sunlight is AM1.5G. The sphere is far smaller than the wavelength, and a value for a range is a mean over photon energy.", "r²SCAN puts the filled d bands of Au too high, so any transitions from them begin too low, in a true metal by some tenths of an eV.", "The lowest plasmon is taken as the first energy at which ε₁ rises through zero with an ε₂ under 2, or under 5 if that zero is sharp. The strongest peak of energy loss can lie far higher."], "structure": {"cell": {"a": 12.99, "b": 4.65, "c": 9.555, "beta": 114.09}, "sites": [["Ba", "2a", 0, 0, 0], ["Ba", "4i", 0.3783, 0, 0.3002], ["Mg", "4i", 0.3169, 0, 0.647], ["Au", "4i", 0.0977, 0, 0.4137], ["Au", "4i", 0.2866, 0, 0.9222]], "relaxed_in": "r²SCAN", "starting_structure": "a calculated one from the Alexandria database"}, "values": {"unscreened_plasma_energy_of_free_electrons_eV": 3.23, "least_unscreened_plasma_energy_over_polarisations_eV": 2.73, "polarisation_of_plasmon_and_onset": "in the direction in which the crystal conducts best", "lowest_plasmon_eV": 7.57, "interband_onset_eV": null, "reflectance_percent": {"450 nm": 47, "550 nm": 67, "633 nm": 64, "650 nm": 64}, "permittivity_at_633_nm": {"ε1": -9.1, "ε2": 12}, "interband_ε2": {"0.5 eV": 52, "0.75 eV": 37, "1 eV": 32, "1.25 eV": 24, "1.5 eV": 21, "2 eV": 12, "3 eV": 4.6, "5 eV": 5.7}, "plasmonic_quality_−ε1/ε2_at_633_nm": 0.74, "colour_CIELAB": {"L*": 85, "a*": -7, "b*": 16, "C*": 17}, "sunlight_absorbed_by_an_opaque_piece_percent": 38, "daylight_through_a_10_nm_film_percent": 43, "width_of_hyperbolic_range_eV": 0.0, "absorption_of_a_small_sphere_in_water_um2_per_um3": {"400 to 700 nm": 41, "700 to 1350 nm": 5.8}, "mean_interband_ε2_from_800_to_2500_nm": 31}, "ground_state": {"method": "r²SCAN", "program": "dft", "energy_above_hull_meV_per_atom": 40, "magnetic_order": "none"}, "notes_on_the_results": {"notes": ["The free electrons' plasma energy is 3.23 eV (3.5 at 20° from a, 3.4 along b and 2.7 at 44° from c). The plasmon is given for light polarised in the direction in which the crystal conducts best. That polarisation's ε₁ first rises through zero at 3.39 eV, but with an ε₂ of 3.0 that is too damped to count as a plasmon. With such a loss a zero counts only if its width is under a fifth of its energy, and this one's width is 1.14 eV. The lowest zero that is sharp, or has little loss, is the plasmon at 7.57 eV.", "Up to 8 eV, the mean ε₂ of the transitions between bands has a local peak of 5.7 at 5.0 eV. For light polarised in the direction in which the crystal conducts best, the ε₂ of the transitions between bands is already over 1 at 0.3 eV, the lowest energy that is looked at, so no onset is given. A clear window, in which it stays under 1 just above the plasmon, is looked for only where the plasmon lies under 5 eV.", "At 633 nm, by axis, ε is −12 + 12i at 25° from c, −9.7 + 12i along b and −5.8 + 13i at 49° from a. Depending on the polarisation, the reflectance runs from 58 to 70%, a contrast of 12 points.", "Between 0.5 and 5 eV, a small sphere of it in water absorbs with its most prominent peak at 2.74 eV, where its cross-section for each volume is 76 μm² per μm³ and ε is −4.0 + 2.8i for the polarisation that absorbs most. The sphere's plasmon needs ε₁ near −3.5 and a small ε₂.", "From 3.03 eV to 4.30 eV, ε₁ is negative for one polarisation and positive for another, and that is the widest of several such stretches. But to count as hyperbolic it has to be larger in size than ε₂ in both, and no such range is 0.05 eV wide. Within that stretch it comes nearest at 3.36 eV, where ε is −1.7 + 5.1i along b and 1.2 + 3.7i at 41° from a."]}, "run_times": {"this_property": ["r²SCAN single point with independent-particle optics (9 atoms, 240 k-points, 120-point k-mesh for the optics, 152 bands, k·p interpolation between the k-points): 2.8 min on 4 vCPUs (AMD EPYC)."]}}